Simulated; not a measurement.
{"formula": "Ca7As3N2", "space_group": "Cmmm", "property": "orbital make-up of the electronic states", "method": {"name": "r²SCAN+rVV10, with Löwdin's projections of the states", "program": "our DFT code", "known_error": "In our tests on 61 crystals, our DFT code and VASP agreed within 0.05 eV on a centre and 1 point on a share nine times in ten, but another choice of orbitals often changes a share by 10 to 60% of itself, and typically moves a centre by 0.1 eV, or by 0.3 for an early metal's d and 0.7 for a metal's p."}, "notes": ["Our DFT code projects the states on free atoms' orbitals, made orthogonal by Löwdin's method, and our own script averages over energy, so counts and shares are approximate.", "A shell's centre is the mean energy of the middle 80% of its filled states, over all its element's atoms, and its marks are the means around their 10% and 90% points. Its count includes its share of the bonds, so a formally empty shell has one too.", "What a shell has below the lowest energy that is counted, as in the 2s bands of N, O and F, is left out, so its count can be short.", "Energies are from the Fermi level, and states are counted down to −12 eV, or −17 for As 4s. A shell may have gaps between its marks, so its centre is a mean and needn't be a level. Weight in a distant band can pull a mark far out, and the centre too.", "Densities of states are of both spins, and are converged to about 5%, except beside narrow peaks and in dips. Those at the Fermi level are averaged over about 0.1 eV, so beside a steep edge they take in its tail.", "The rest of the states lies in shells that aren't named, such as most elements' outer s, or in no orbital, as between the atoms. Most metals' empty p shells aren't projected on, so their neighbours' counts and shares take in part of that weight.", "The empty d shell of Ca is projected on for the shares, and not for the counts.", "The d shell of Ca is wide enough to take in part of the neighbours' states, so its weight at the Fermi level can be too high."], "structure": {"cell": {"a": 4.744, "b": 24.042, "c": 4.594}, "sites": [["Ca", "2a", 0, 0, 0], ["Ca", "4i", 0, 0.1981, 0], ["Ca", "4i", 0, 0.401, 0], ["Ca", "4j", 0, 0.0987, 0.5], ["As", "2c", 0.5, 0, 0.5], ["As", "4j", 0, 0.3147, 0.5], ["N", "4i", 0, 0.0995, 0]], "relaxed_in": "r²SCAN+rVV10", "starting_structure": "a calculated one from the Alexandria database"}, "values": {"filled_shells": {"As 4s": {"electrons_per_atom": 1.8, "centre_eV": -9.48, "lower_mark_eV": -9.7, "upper_mark_eV": -9.0}, "As 4p": {"electrons_per_atom": 4.7, "centre_eV": -1.38, "lower_mark_eV": -2.5, "upper_mark_eV": -0.3}, "N 2p": {"electrons_per_atom": 4.9, "centre_eV": -1.39, "lower_mark_eV": -2.5, "upper_mark_eV": -0.6}}, "states_at_the_fermi_level_per_eV_per_atom": 0.39, "mean_states_per_eV_per_atom_in_ranges_from_the_fermi_level": {"−1.5 to 0 eV": 0.98, "−0.3 to 0 eV": 0.52, "0 to 0.3 eV": 0.24, "0 to 1.5 eV": 0.056}, "shares_at_the_fermi_level_percent": {"As 4p": 63, "Ca 3d": 18, "N 2p": 13, "As 4s": 2, "the rest": 3}, "states_at_the_fermi_level_per_eV_per_atom_of_its_element": {"Ca 3d": 0.12, "As 4s": 0.025, "As 4p": 0.98, "N 2p": 0.31}}, "ground_state": {"method": "r²SCAN+rVV10", "program": "our DFT code", "energy_above_hull_meV_per_atom": 110, "magnetic_order": "none"}, "notes_on_the_results": {"notes": ["Within 1.5 eV of the Fermi level the density of states, per eV and atom and averaged over about 0.1 eV, is highest (1.91) at −1.25 eV. It stays above half of that from −1.53 to −0.88 eV, which reaches beyond those 1.5 eV. Unaveraged, it is under 0.002, as in a gap or a very light band, from about +0.53 to +1.53 eV."]}, "run_times": {"this_property": ["Our DFT code, r²SCAN+rVV10 single point with density of states, 2 runs (12 atoms, 8×8×8 k-mesh, 14×14×14 k-mesh for the density of states): 42 to 43 s each on 16 vCPUs (AMD EPYC).", "Of these, the runs added for the analysis of the shells (methods run: r²SCAN+rVV10) used 11 vCPU-minutes.", "Of these, the runs added for the analysis of the Fermi level (methods run: r²SCAN+rVV10) used 11 vCPU-minutes.", "A calculation may also rest on runs that weren't added for it."]}}